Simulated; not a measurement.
{"formula": "Li2SeI6", "space_group": "R-3", "property": "refractive index and optical absorption", "method": {"name": "r²SCAN with spin–orbit coupling, by independent particles, with the shift that would give HSE06's gap without the coupling, and without excitons, local fields or phonons", "program": "dft", "known_error": "In our tests it missed 15 measured gaps of compounds of Tl, Pb or Bi by 0.4 eV on average, mostly too low, and eight refractive indices were 4% too high."}, "notes": ["Each transition is smeared by 0.1 eV, which limits how well an onset is placed.", "Local fields would lower the index and the absorption most for light polarised perpendicular to its layers. In our tests on four layered semiconductors, that index less the one within the layers was 0.2 to 0.6 too high, so a large birefringence may be half the real one, and a small one many times too small or of the wrong sign.", "The onsets share the error of HSE06's gap. In our tests on 150 semiconductors to which it gave 1 to 4 eV, HSE06 missed the measured gap by 0.3 eV on average, and was up to about 1 eV too narrow in ionic ones.", "The remaining notes are on the crystal's structure and ground state.", "The gap of a halide in r²SCAN+rVV10 is typically 25 to 35% too narrow, by our tests.", "With spin–orbit coupling a gap in r²SCAN+rVV10 is usually too narrow, so it needn't be nearer the real one than the gap without."], "caution": "Some of these results are doubtful; see the notes after them.", "values": {"refractive_index_at_long_wavelengths": 2.9, "electronic_permittivity": 8.41, "refractive_index_at_589_nm": 4.19, "refractive_index_at_589_nm_by_polarisation": {"across c": 4.24, "along c": 4.09}, "birefringence_at_long_wavelengths": 0.028, "birefringence_at_589_nm": 0.157, "abbe_number": null, "onset_of_direct_absorption_at_1_per_μm_eV": 2.09, "onset_above_band_gap_eV": 0.06, "onset_of_direct_absorption_at_10_per_μm_eV": 2.19, "direct_absorption_at_589_nm_per_μm": 4.8, "efficiency_of_an_ideal_solar_cell_0.5_μm_thick_by_direct_absorption_percent": 20.2}, "structure": {"cell": {"a": 7.159, "c": 20.012}, "sites": [["Li", "6c", 0, 0, 0.3314], ["Se", "3a", 0, 0, 0], ["I", "18f", 0.0072, 0.3239, 0.0827]], "relaxed_in": "r²SCAN+rVV10", "starting_structure": "a calculated one, made by putting other elements into a structure from the Materials Project or the Crystallography Open Database and relaxing it with the learned potential PET-OMat"}, "ground_state": {"method": "r²SCAN+rVV10", "program": "dft", "energy_above_hull_meV_per_atom": 15, "magnetic_order": "none"}, "notes_on_the_results": {"notes": ["Every transition is moved up by 0.52 eV, which without the coupling would make the least direct gap 2.31 eV, as in HSE06. The coupling narrows r²SCAN's least direct gap by 0.22 eV, to 1.57 eV, which the shift makes 2.09 eV. It narrows r²SCAN's band gap by 0.28 eV, and the same change turns the 2.31 eV in HSE06 into 2.03 eV.", "The absorption at 589 nm is rough: near that height above the edge, a sum on this k-mesh without the coupling is up to 90% off the converged absorption. The absorption that is given below without the coupling is the converged one.", "Up to 9 eV, the mean ε₂, smoothed by 0.1 eV, has peaks of 18 at 2.7 eV, 0.51 at 5.3 eV and 8.2 at 7.9 eV.", "Light of 589 nm lies above the direct gap, so the index there is the real part of a complex one, which we haven't tested and which can change fast with the wavelength. The mean index rises by 0.7066 from 656 to 486 nm, for an Abbe number of 4.5, which doesn't count, since the crystal absorbs at or near those wavelengths.", "Sunlight (AM1.5G) offers 13.9 mA/cm² above the band gap of 2.03 eV, of which a film 500 nm thick on a mirror, with no reflection at its front, absorbs 12.7 by direct transitions. With only the radiative loss of a perfect absorber with that gap, a film's efficiency would be 20.2%.", "Without the coupling, by the same functional and shift, absorption would reach 1 per μm at 2.31 eV, which is at its band gap of 2.31 eV; the index at 589 nm would be 3.69; a film's efficiency would be 16.2%."]}, "run_times": {"this_property": ["r²SCAN single point, 2 runs (9 atoms): 8 s (50 k-points) and 17 s (162 k-points) on 4 vCPUs (Intel Xeon).", "r²SCAN single point with band energies, 3 runs (9 atoms, 50 k-points): from 16 s (bands at 38 k-points) to 37 s (bands at 61 k-points) on 4 vCPUs (Intel Xeon), summing to 84 s.", "HSE06 single point with band energies (9 atoms, 50 k-points, bands at 3 k-points): 26 s on 16 vCPUs (Intel Xeon).", "r²SCAN+SOC single point with band energies (9 atoms, 50 k-points, with a search for the band edges over many further k-points): 16 s on 16 vCPUs (Intel Xeon).", "r²SCAN+SOC single point with independent-particle optics (9 atoms, 4×4×4 k-mesh, 12×12×12 k-mesh for the optics, 228 bands): 6.3 min on 16 vCPUs (Intel Xeon).", "r²SCAN single point with independent-particle optics (9 atoms, 4×4×4 k-mesh, 12×12×12 k-mesh for the optics, 114 bands): 59 s on 16 vCPUs (Intel Xeon).", "r²SCAN single point with independent-particle optics (9 atoms, 4×4×4 k-mesh, 114 bands, k·p interpolation between the k-points): 76 s on 4 vCPUs (Intel Xeon).", "Together these used 2.3 vCPU-hours."]}}